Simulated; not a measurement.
{"molecule": "MnCp2", "what": "How bis(cyclopentadienyl)manganese ionises, takes up an electron and breaks into ions, in the gas", "formula": "C10H10Mn", "ligands": {"Cp": "cyclopentadienyl"}, "about": "Each species is calculated as one molecule in vacuum, in its lowest form found. Molecules are chosen to fill series, and some have never been made.", "series": ["The ions of MCp2, in the gas", "The ions of MnCpX, in the gas", "The ions of MnX2, in the gas", "The ions of MnCp₂₋ₙFₙ, in the gas", "The ions of MnCp₂₋ₙ(OH)ₙ, in the gas", "Ions by the loss of Cp from MCp2, in the gas", "Ions by the loss of Cp from MnCpX, in the gas", "Ions by the loss of X from MnCpX, in the gas", "Ions by the loss of X from MnX2, in the gas"], "method": {"program": "PySCF 2.15.1, with density fitting. Our own code converges most of its orbitals, by direct minimisation, moves the atoms, and does some of its sums in a faster order.", "structures": "Relaxed in ωB97X-D3(BJ) and def2-TZVP (def2-SVP on C and H past 12 atoms), with core potentials beyond Kr, and with diffuse s and p functions for an anion. Differences of its forces gave the harmonic vibrations. Hirshfeld's charges and spins rest on spherical, spin-restricted Hartree–Fock atoms in their ground configurations, with fractional fillings.", "search": "A neutral's shapes, conformers and spins were searched with the learned potential OrbMol-v2, and then with DFT. Each ion was relaxed in its likely spins, first in def2-SVP, from the neutral's structure, from forms that the potential proposed and, with up to 8 atoms, from stretched and bent ones. It's the lowest form that any start reached, even if its bonds changed. Other isomers weren't searched for, and may lie lower.", "energies": "Differences of single points on those structures, with all electrons and scalar relativity (X2C), in x2c-TZVPPall with diffuse s, p and d functions (on H, x2c-TZVPall with a diffuse s). Each electronic state is the lowest found in ωB97X-D3(BJ), and the other methods start from it. Open shells are unrestricted, and so is a singlet where that was found to lower it. The main method is ωB97M-V, whose VV10 term is added after convergence, and B2GP-PLYP is a double hybrid. Each species has the spin that is lowest in ωB97M-V, unless all three other functionals put another lower. PBE0, and r²SCAN more so, tend to spread a hole or an extra electron too widely, which makes such ions too stable. An anion counts only if it holds its electron, in ωB97M-V and at its own structure, since the energy of one that doesn't depends on the basis.", "CCSD(T)": "On BHandHLYP's determinant of the same state, in x2c-QZVPPall with diffuse s to f functions (on H, x2c-TZVPPall with diffuse s and p). The empty orbitals are cut to the natural ones with fillings over about 10⁻⁴, and MP2 adds the rest. The valence is correlated, with the outer core of groups 1 to 12 and the filled d shell of groups 13 and 14. It isn't extrapolated to a complete basis.", "shared_terms": "Every method's value includes the same spin–orbit shift, from two-component X2C with Boettger's screening, in a split-valence basis, with 30% exact and 70% non-collinear Slater exchange, whose spin part is scaled where a transition metal's spin would otherwise change. In tests that scaling itself lowered a state by up to 0.14 eV (2% of an ionisation energy), and which states had it isn't recorded. The shift can also miss much of a degenerate level's lowering, which matters most in small radicals of heavy metals. Adiabatic values and thresholds are for 0 K, with the same unscaled zero-point energies. Vertical ones have none. An affinity is positive where the anion lies below the neutral.", "neutrals_whose_search_was_refined_in_PBE0-D3(BJ)_in_dft": ["MnCp2", "MnCp", "Cp"]}, "checks_against_measurements": ["On 24 measured vertical ionisation energies of transition metals' compounds (d⁰ and d¹⁰ halides and oxides, metallocenes and two carbonyls), ωB97M-V is off by a mean of 0.22 eV (2.3%), which passes the limit of 5% that was set beforehand, as do its trends. Its mean signed error is -0.7%, and its largest is 0.64 eV. Its differences between related molecules are 32% off, and 27 of the 30 that are clearly not zero have the right sign. The other methods' mean errors are PBE0-D3(BJ) 3.5% on 24, r²SCAN-D4 4.2% on 24, B2GP-PLYP-D3(BJ) 4.2% on 24, CCSD(T) 1.6% on 16.", "On 23 measured adiabatic ionisation energies of transition metals' compounds (small oxides, carbonyls, Cp compounds and three monofluorides), ωB97M-V is off by a mean of 0.22 eV (2.9%), which passes the limit of 5% that was set beforehand, as do its trends. Its mean signed error is -1.8%, and its largest is 0.68 eV. Its differences between related molecules are 16% off, and 37 of the 38 that are clearly not zero have the right sign. The other methods' mean errors are PBE0-D3(BJ) 2.4% on 23, r²SCAN-D4 2.7% on 23, B2GP-PLYP-D3(BJ) 7.1% on 23, CCSD(T) 1.7% on 14.", "On 36 measured adiabatic electron affinities of transition metals' compounds (mostly oxides and carbonyls, with only two halides), ωB97M-V is off by a mean of 0.20 eV (9.8%), which passes the limit of 12% that was set beforehand, as do its trends. It had no case like this one, so this counts as unchecked.", "On 14 measured vertical detachment energies (two thirds of them of metal halides' closed-shell anions), ωB97M-V is off by a mean of 0.13 eV (2.7%), but that is too few to judge. It gave no value for 1 more. Its mean signed error is -2.0%, and its largest is 0.22 eV. Its differences between related molecules are 17% off, and 5 of the 5 that are clearly not zero have the right sign. The other methods' mean errors are PBE0-D3(BJ) 11.1% on 14, r²SCAN-D4 15.0% on 14, B2GP-PLYP-D3(BJ) 5.4% on 14, CCSD(T) 1.2% on 14.", "On 16 measured thresholds of dissociative ionisation (of halomethanes, three hydrides and three carbonyls), ωB97M-V is off by a mean of 0.25 eV (2.1%), which passes the limit of 3% that was set beforehand, as do its trends. It had no case like this one, so this counts as unchecked.", "Vertical affinities and the other thresholds have no check of their own."], "check_of_the_search": "120 of these molecules, of up to 25 atoms, were drawn at random and calculated again from other starts, with twice the search. Of 63 main-group ones, 59 kept their ionisation energies and adiabatic affinity within 0.05 eV (about 0.5% of an ionisation energy), and in 1 a value changed by over 0.2 eV or only one search found the ion. Of 57 with a transition metal, 54 kept their ionisation energies and adiabatic affinity within 0.05 eV (about 0.5% of an ionisation energy), and in none a value changed by over 0.2 eV or only one search found the ion.", "check_in_a_second_code": "Psi4 1.11 repeated ωB97M-V's single points for 56 small molecules drawn at random, from its own first guess and with no search for the electronic state. Of 99 adiabatic ionisation energies and affinities, 88 agree within 0.02 eV (about 0.2% of an ionisation energy, or 1% of an affinity), and 9 differ by over 0.1 eV. In 8 of those Psi4's total energies are the higher, as they would be if it stopped in a higher state. The median difference is 0.3 meV. ", "doubts": ["Some of these results are doubtful; see the notes after them."], "ionisation": {"vertical_ionisation_energy": {"eV": {"ωB97M-V": 6.27, "PBE0-D3(BJ)": 5.9, "r²SCAN-D4": 5.8, "B2GP-PLYP-D3(BJ)": 5.78}, "agreement": "They agree on its sign, and span 0.49 eV (8% of ωB97M-V's).", "no_value": {"CCSD(T)": "Its run crashed, or ran out of time or memory."}, "of_which_eV": {"spin–orbit": 0.0}}, "adiabatic_ionisation_energy": {"eV": {"ωB97M-V": 6.28, "PBE0-D3(BJ)": 5.92, "r²SCAN-D4": 5.81, "B2GP-PLYP-D3(BJ)": 5.79, "CCSD(T)": 6.1}, "agreement": "They agree on its sign, and span 0.49 eV (8% of ωB97M-V's).", "of_which_eV": {"zero-point": 0.01, "spin–orbit": 0.0}}, "the_ion's_relaxation_from_the_neutral's_structure_in_ωB97M-V_eV": 0.0, "the_orbital_that_is_emptied_in_ωB97M-V": {"percent_on": {"Mn 3d": 91}, "rms_radius_Å": 1.1, "without_that_electron_it_is_a": "triplet"}}, "attachment": {"vertical_electron_affinity": {"eV": {"ωB97M-V": 0.13, "PBE0-D3(BJ)": 0.15, "r²SCAN-D4": 0.4, "B2GP-PLYP-D3(BJ)": 0.87, "CCSD(T)": 0.58}, "agreement": "They agree on its sign, and span 0.74 eV (569% of ωB97M-V's).", "of_which_eV": {"spin–orbit": 0.0}}, "adiabatic_electron_affinity": {"eV": {"ωB97M-V": 0.33, "PBE0-D3(BJ)": 0.42, "r²SCAN-D4": 0.72, "B2GP-PLYP-D3(BJ)": 1.32, "CCSD(T)": 0.92}, "agreement": "They agree on its sign, and span 0.99 eV (300% of ωB97M-V's).", "of_which_eV": {"zero-point": 0.08, "spin–orbit": 0.0}}, "anion's_vertical_detachment_energy": {"eV": {"ωB97M-V": 0.48, "PBE0-D3(BJ)": 0.52, "r²SCAN-D4": 0.78, "B2GP-PLYP-D3(BJ)": 1.32}, "agreement": "They agree on its sign, and span 0.84 eV (175% of ωB97M-V's).", "no_value": {"CCSD(T)": "Its run crashed, or ran out of time or memory."}, "of_which_eV": {"spin–orbit": 0.0}}, "the_ion's_relaxation_from_the_neutral's_structure_in_ωB97M-V_eV": -0.12, "the_extra_electron's_orbital_in_the_relaxed_anion_in_ωB97M-V": {"percent_on": {"Mn 3d": 78, "C 2p": 20}, "rms_radius_Å": 1.4, "without_that_electron_it_is_a": "doublet"}}, "breaking": {"a_threshold_is": "The least energy that an electron has to bring, for two parts at rest in their lowest forms. An ion can appear later than that, since no barrier or rate of breaking is calculated, and attachment happens only at the molecule's resonances, which aren't calculated either. A negative threshold means that the step gives out energy. To break a bond into neutrals or an ion pair, an electron usually has to excite the molecule first, which can take several eV more than the energy given. Only the breaks that are listed were calculated, and another, such as one within a ligand or the loss of H2 or HX, may need less.", "breaks": [{"parts": [{"species": "MnCp", "name": "(cyclopentadienyl)manganese", "spins": {"MnCp": "septet", "MnCp⁺": "sextet", "MnCp⁻": "sextet"}, "in_ωB97M-V_eV": {"adiabatic ionisation energy": 6.61, "adiabatic electron affinity": 0.77}}, {"species": "Cp", "name": "cyclopentadienyl radical", "spins": {"Cp": "doublet", "Cp⁺": "triplet", "Cp⁻": "singlet"}, "in_ωB97M-V_eV": {"adiabatic ionisation energy": 8.32, "adiabatic electron affinity": 1.78}}], "thresholds": [{"bond dissociation energy at 0 K": "MnCp2 → MnCp + Cp", "eV": {"ωB97M-V": 3.05, "PBE0-D3(BJ)": 2.5, "r²SCAN-D4": 2.92, "B2GP-PLYP-D3(BJ)": 2.78, "CCSD(T)": 3.03}, "agreement": "They agree on its sign, and span 0.55 eV (18% of ωB97M-V's).", "of_which_eV": {"zero-point": -0.22, "spin–orbit": 0.0}}, {"dissociative ionisation": "e⁻ + MnCp2 → MnCp⁺ + Cp + 2 e⁻", "eV": {"ωB97M-V": 9.65, "PBE0-D3(BJ)": 9.22, "r²SCAN-D4": 9.78, "B2GP-PLYP-D3(BJ)": 9.52, "CCSD(T)": 9.85}, "agreement": "They agree on its sign, and span 0.63 eV (7% of ωB97M-V's).", "of_which_eV": {"zero-point": -0.2, "spin–orbit": 0.0}, "dissociation_energy_of_MnCp2⁺_into_these_in_ωB97M-V_eV": 3.37}, {"dissociative ionisation": "e⁻ + MnCp2 → MnCp + Cp⁺ + 2 e⁻", "eV": {"ωB97M-V": 11.37, "PBE0-D3(BJ)": 10.75, "r²SCAN-D4": 11.11, "B2GP-PLYP-D3(BJ)": 10.97, "CCSD(T)": 11.43}, "agreement": "They agree on its sign, and span 0.68 eV (6% of ωB97M-V's).", "of_which_eV": {"zero-point": -0.15, "spin–orbit": 0.0}, "dissociation_energy_of_MnCp2⁺_into_these_in_ωB97M-V_eV": 5.09}, {"dissociative attachment": "e⁻ + MnCp2 → MnCp⁻ + Cp", "eV": {"ωB97M-V": 2.28, "PBE0-D3(BJ)": 1.98, "r²SCAN-D4": 2.61, "B2GP-PLYP-D3(BJ)": 2.03, "CCSD(T)": 2.4}, "agreement": "They agree on its sign, and span 0.63 eV (28% of ωB97M-V's).", "of_which_eV": {"zero-point": -0.24, "spin–orbit": 0.0}, "dissociation_energy_of_MnCp2⁻_into_these_in_ωB97M-V_eV": 2.61}, {"dissociative attachment": "e⁻ + MnCp2 → MnCp + Cp⁻", "eV": {"ωB97M-V": 1.27, "PBE0-D3(BJ)": 0.77, "r²SCAN-D4": 1.23, "B2GP-PLYP-D3(BJ)": 0.95, "CCSD(T)": 1.22}, "agreement": "They agree on its sign, and span 0.50 eV (39% of ωB97M-V's).", "of_which_eV": {"zero-point": -0.22, "spin–orbit": 0.0}, "dissociation_energy_of_MnCp2⁻_into_these_in_ωB97M-V_eV": 1.59}, {"ion pair": "e⁻ + MnCp2 → MnCp⁺ + Cp⁻ + e⁻", "eV": {"ωB97M-V": 7.87, "PBE0-D3(BJ)": 7.49, "r²SCAN-D4": 8.09, "B2GP-PLYP-D3(BJ)": 7.69, "CCSD(T)": 8.03}, "agreement": "They agree on its sign, and span 0.60 eV (8% of ωB97M-V's).", "of_which_eV": {"zero-point": -0.2, "spin–orbit": 0.0}}]}], "notes": ["In ωB97M-V the lowest dissociative ionisation here is e⁻ + MnCp2 → MnCp⁺ + Cp + 2 e⁻, at 9.65 eV. It's the lowest in the other methods too.", "In ωB97M-V the lowest dissociative attachment here is e⁻ + MnCp2 → MnCp + Cp⁻, at 1.27 eV. It's the lowest in the other methods too."]}, "structures": [{"species": "MnCp2", "spin": "doublet", "⟨S²⟩_in_ωB97M-V": 0.76, "spins_relaxed": ["doublet", "sextet"], "electronic_energies_of_other_low_spins_over_this_one_eV": {"sextet": {"ωB97M-V": 0.01, "PBE0-D3(BJ)": -0.29, "r²SCAN-D4": 0.24, "B2GP-PLYP-D3(BJ)": -0.17}}, "in_ωB97X-D3(BJ)": {"parts": [{"part": "Mn", "count": 1, "Hirshfeld_charge_e": 0.1, "Hirshfeld_spin": 0.96}, {"part": "Cp", "count": 2, "distances_Å": {"Mn–C": [2.088, 2.1, 2.125, 2.146, 2.163]}, "Hirshfeld_charge_e": -0.05, "Hirshfeld_spin": 0.02}], "angles_degrees": {"Cp–Mn–Cp": [180]}, "zero_point_energy_eV": 4.636, "atoms_Å": "Mn 0.000 0.000 0.000; C -0.131 1.998 -0.816; C -1.161 1.172 -1.339; C -0.546 0.073 -2.014; C 0.871 0.229 -1.897; C 1.119 1.420 -1.156; H -0.275 2.894 -0.212; H -2.232 1.344 -1.232; H -1.065 -0.728 -2.539; H 1.629 -0.437 -2.310; H 2.098 1.805 -0.868; C -0.870 -0.227 1.897; C 0.547 -0.072 2.013; C 1.160 -1.172 1.339; C 0.129 -1.998 0.817; C -1.120 -1.419 1.157; H -1.627 0.440 2.310; H 1.067 0.729 2.538; H 2.231 -1.345 1.232; H 0.272 -2.895 0.214; H -2.099 -1.802 0.871"}}, {"species": "MnCp2⁺", "spin": "triplet", "⟨S²⟩_in_ωB97M-V": 2.07, "spins_relaxed": ["singlet", "triplet", "quintet"], "electronic_energies_of_other_low_spins_over_this_one_eV": {"quintet": {"ωB97M-V": 0.34, "PBE0-D3(BJ)": 0.29, "r²SCAN-D4": 0.62, "B2GP-PLYP-D3(BJ)": 0.8}}, "starts_relaxed": {"by the learned potential": 60, "by DFT": 6}, "in_ωB97X-D3(BJ)": {"parts": [{"part": "Mn", "count": 1, "Hirshfeld_charge_e": 0.27, "Hirshfeld_spin": 2.06}, {"part": "Cp", "count": 2, "distances_Å": {"Mn–C": [2.091, 2.104, 2.124, 2.147, 2.16]}, "Hirshfeld_charge_e": 0.36, "Hirshfeld_spin": -0.03}], "angles_degrees": {"Cp–Mn–Cp": [180]}, "zero_point_energy_eV": 4.647, "atoms_Å": "Mn 0.000 0.000 0.000; C -0.133 1.996 -0.815; C -1.158 1.164 -1.347; C -0.533 0.068 -2.021; C 0.884 0.230 -1.896; C 1.124 1.423 -1.150; H -0.285 2.890 -0.210; H -2.231 1.324 -1.240; H -1.044 -0.743 -2.539; H 1.646 -0.441 -2.292; H 2.100 1.808 -0.853; C -0.868 -0.221 1.907; C 0.552 -0.076 2.015; C 1.156 -1.178 1.332; C 0.113 -1.997 0.812; C -1.131 -1.410 1.164; H -1.617 0.459 2.312; H 1.080 0.729 2.527; H 2.225 -1.353 1.212; H 0.247 -2.893 0.204; H -2.116 -1.781 0.877"}}, {"species": "MnCp2⁻", "spin": "singlet", "spins_relaxed": ["singlet", "triplet", "quintet", "septet"], "electronic_energies_of_other_low_spins_over_this_one_eV": {"quintet": {"ωB97M-V": 0.48, "PBE0-D3(BJ)": 0.22, "r²SCAN-D4": 0.8, "B2GP-PLYP-D3(BJ)": 1.57}, "septet": {"ωB97M-V": 0.56, "PBE0-D3(BJ)": 0.12, "r²SCAN-D4": 0.9, "B2GP-PLYP-D3(BJ)": 1.16}}, "starts_relaxed": {"by the learned potential": 80, "by DFT": 7}, "in_ωB97X-D3(BJ)": {"parts": [{"part": "Mn", "count": 1, "Hirshfeld_charge_e": -0.01}, {"part": "Cp", "count": 2, "distances_Å": {"Mn–C": [2.069, 2.069, 2.07, 2.07, 2.07]}, "Hirshfeld_charge_e": -0.49}], "angles_degrees": {"Cp–Mn–Cp": [180]}, "zero_point_energy_eV": 4.561, "atoms_Å": "Mn 0.000 0.000 0.000; C 0.249 1.919 -0.734; C -1.044 1.413 -1.094; C -0.853 0.223 -1.872; C 0.558 -0.006 -1.993; C 1.239 1.042 -1.289; H 0.445 2.813 -0.138; H -2.005 1.854 -0.821; H -1.643 -0.399 -2.297; H 1.031 -0.833 -2.526; H 2.321 1.151 -1.190; C -1.105 -0.428 1.696; C 0.185 0.082 2.060; C 1.179 -0.791 1.506; C 0.504 -1.841 0.800; C -0.908 -1.617 0.918; H -2.068 0.012 1.964; H 0.377 0.978 2.654; H 2.261 -0.676 1.604; H 0.980 -2.666 0.267; H -1.695 -2.240 0.488"}}], "notes_on_the_results": {"doubts": ["ωB97M-V's vertical ionisation energy is 0.64 eV (9%) below the measured value that our check had for this molecule. Either may be at fault.", "ωB97M-V is 0.59 eV from CCSD(T) for the adiabatic electron affinity (and over 0.35 eV for the vertical electron affinity), so the main value is unsure.", "CCSD(T) is unsure, since its triples move it by 1.24 eV for e⁻ + MnCp2 → MnCp + Cp⁺ + 2 e⁻ (and over 0.6 eV for 5 more thresholds).", "ωB97M-V lies 0.36 eV outside the other functionals' range for the vertical ionisation energy, so the main value is unsure. In smaller compounds of transition metals where it did so, CCSD(T) usually lay towards the others.", "The double hybrid lies 0.60 eV outside the other functionals' range for the adiabatic electron affinity. Either side may be wrong, as where one determinant describes a species badly.", "The methods disagree on the spin of MnCp2: the sextet is lower in PBE0-D3(BJ) and B2GP-PLYP-D3(BJ), by up to 0.29 eV. The relaxed MnCp2 is taken as the doublet in every method."]}, "run_times": ["ωB97X-D3(BJ) relaxations of a neutral species, with its vibrations, and its single points in four functionals and with spin–orbit coupling, and its ions at that structure, its Hartree–Fock orbitals and its dipole in small fields, in PySCF (21 atoms): 2,319 s on 16 vCPUs (AMD EPYC).", "CCSD(T) in a quadruple-zeta basis, in PySCF, with no result as it ran out of memory, 4 runs: 616 to 5,851 s each on 60 vCPUs (AMD EPYC, Intel Xeon).", "CCSD(T) in a quadruple-zeta basis, in PySCF, 4 runs (21 atoms): 3,397 to 21,148 s each on 60 vCPUs (AMD EPYC, Intel Xeon).", "CCSD(T) in a quadruple-zeta basis, in PySCF, with no result as it passed its time limit, 2 runs: 21,604 s each on 60 vCPUs (Intel Xeon).", "search over the ions' shapes, conformers and spins, with the learned potential OrbMol-v2, 3 runs (10 to 21 atoms): 28 to 369 s each on 4 vCPUs (AMD EPYC).", "ωB97X-D3(BJ) relaxations of a cation, with its vibrations, and its single points in four functionals and with spin–orbit coupling, in PySCF (21 atoms): 2,645 s on 16 vCPUs (Intel Xeon).", "ωB97X-D3(BJ) relaxations of an anion, with its vibrations, and its single points in four functionals and with spin–orbit coupling, in PySCF (21 atoms): 3,720 s on 16 vCPUs (AMD EPYC).", "ωB97X-D3(BJ) relaxations of a neutral species, with its vibrations, and its single points in four functionals and with spin–orbit coupling, and its ions at that structure, its Hartree–Fock orbitals and its dipole in small fields, in PySCF (11 atoms): 854 s on 8 vCPUs (AMD EPYC).", "CCSD(T) in a quadruple-zeta basis, in PySCF, 6 runs (11 atoms): 1,083 to 2,750 s each on 16 vCPUs (AMD EPYC).", "ωB97X-D3(BJ) relaxations of a cation, with its vibrations, and its single points in four functionals and with spin–orbit coupling, in PySCF (11 atoms): 729 s on 8 vCPUs (AMD EPYC).", "ωB97X-D3(BJ) relaxations of an anion, with its vibrations, and its single points in four functionals and with spin–orbit coupling, in PySCF (11 atoms): 1,344 s on 8 vCPUs (AMD EPYC).", "ωB97X-D3(BJ) relaxations of a neutral species, with its vibrations, and its single points in four functionals and with spin–orbit coupling, and its ions at that structure, its Hartree–Fock orbitals and its dipole in small fields, in PySCF (10 atoms): 519 s on 4 vCPUs (AMD EPYC).", "CCSD(T) in a quadruple-zeta basis, in PySCF, 3 runs (10 atoms): 145 to 487 s each on 8 vCPUs (AMD EPYC, Intel Xeon).", "ωB97X-D3(BJ) relaxations of a cation, with its vibrations, and its single points in four functionals and with spin–orbit coupling, in PySCF (10 atoms): 537 s on 4 vCPUs (AMD EPYC).", "ωB97X-D3(BJ) relaxations of an anion, with its vibrations, and its single points in four functionals and with spin–orbit coupling, in PySCF (10 atoms): 441 s on 4 vCPUs (AMD EPYC)."]}